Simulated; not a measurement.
{"formula": "CaMg2Bi2", "space_group": "P-3m1", "property": "effective masses", "method": {"name": "r²SCAN+rVV10 without spin–orbit coupling or phonons, as the bare bands' conductivity masses, averaged over each edge's carriers at 300 K", "program": "The DFT code and BoltzTraP2 26.3.1", "known_error": "In our tests on two lead chalcogenides, of whose gaps spin–orbit coupling takes much, masses without it were about four times the measured ones or more."}, "notes": ["A carrier's mass is the harmonic mean over directions.", "The distance to the next band is the least at one k-point, among the states within 0.1 eV of the edge.", "The remaining notes are on the crystal's structure and ground state.", "The ground state's two gaps alone don't show whether spin–orbit coupling has inverted the bands.", "Without spin–orbit coupling, the gap in r²SCAN+rVV10 of a compound of Pb, Bi or Po can be far wider than the real one, as it is in PbTe and Bi₂Te₃.", "With spin–orbit coupling a gap in r²SCAN+rVV10 is usually too narrow, unless the bands are inverted, so it needn't be nearer the real one than the gap without."], "caution": "Some of these results are doubtful; see the notes after them.", "values": {"electron_mass_mₑ": 0.31, "electron_masses_by_direction_mₑ": {"in the ab plane": 0.23, "along c": 1.3}, "electron_density_of_states_mass_mₑ": 1.1, "effective_density_of_conduction_states_at_300_K_per_cm3": 2.8e+19, "conduction_bottom_at": "M", "distance_to_the_next_conduction_band_eV": 0.75, "hole_mass_mₑ": 0.28, "hole_masses_by_direction_mₑ": {"in the ab plane": 0.73, "along c": 0.13}, "hole_density_of_states_mass_mₑ": 0.41, "effective_density_of_valence_states_at_300_K_per_cm3": 6.5e+18, "valence_top_at": "Γ", "distance_to_the_next_valence_band_eV": 0.04}, "measured": ["Measured: hole mass 0.46 m_e (single crystal, density-of-states mass from room-temperature Seebeck and Hall data)."], "structure": {"cell": {"a": 4.735, "c": 7.652}, "sites": [["Ca", "1a", 0, 0, 0], ["Mg", "2d", "1/3", "2/3", 0.3715], ["Bi", "2d", "1/3", "2/3", 0.7591]], "relaxed_in": "r²SCAN+rVV10", "starting_structure": "a measured one from the Crystallography Open Database"}, "ground_state": {"method": "r²SCAN+rVV10", "program": "dft", "energy_above_hull_meV_per_atom": 0, "magnetic_order": "none"}, "notes_on_the_results": {"notes": ["Spin–orbit coupling, which is left out, takes much of HSE06's gap, so the real masses may be far from these, and even several times lighter.", "HSE06 puts the conduction bottom at Γ, so the electrons' masses may differ from these.", "Spin–orbit coupling may invert these bands, which would make these masses false."]}, "run_times": {"this_property": ["r²SCAN+rVV10 single point with band energies (5 atoms, 75 k-points, bands at 54 k-points): 9 s on 4 vCPUs (AMD EPYC).", "r²SCAN+rVV10 single point with band energies, 5 runs (5 atoms, 75 k-points): from 4 s (bands at 219 k-points) to 5 s (bands at 320 k-points) on 16 vCPUs (AMD EPYC), summing to 22 s.", "BoltzTraP2, band interpolation and Boltzmann transport (5 atoms, 5 bands, 750 irreducible k-points): 33 s on 4 vCPUs (Intel Xeon).", "Together these used 8.7 vCPU-minutes."]}}